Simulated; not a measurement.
{"formula": "Cs3Sb2Cl9", "space_group": "P321", "property": "formation and cohesive energy", "units": {"formation energy": "eV per atom", "cohesive energy": "eV per atom"}, "notes": ["These energies are for 0 K, without zero-point motion, and without spin–orbit coupling unless their method names it.", "The starting structure is a measured one from the Crystallography Open Database, with 14 atoms in the primitive cell.", "A method without structure_from relaxed the crystal itself. Its time sums all of its runs on this crystal, with any search of magnetic orders. A method with structure_from starts from that ground state, whose runs its time leaves out, and so does one with relaxed_again_from, which then relaxes the crystal by its own method. Runs on elements and free atoms, which many crystals share, are mostly left out too. Machines differ, so like runs' times can differ severalfold. K-points are counted before symmetry."], "calculated": {"the local density approximation": [{"method": "LDA", "program": "our DFT code", "notes": ["Its PAW files were made for PBE, and in tests two programs' LDA formation energies typically differed by 0.01 eV per atom, and by 0.02 in oxides."], "values": {"formation energy": -1.623}, "vCPU_hours": 0.2, "longest_run": "Our DFT code, LDA relaxation (14 atoms, 100 k-points, 2 steps): 26 s on 16 vCPUs (Intel Xeon)"}], "GGAs": [{"method": "BLYP", "program": "our DFT code", "values": {"formation energy": -1.48}, "vCPU_hours": 0.39, "longest_run": "Our DFT code, BLYP single point with band energies (14 atoms, 18 k-points, bands at 50 k-points): 39 s on 16 vCPUs (Intel Xeon)"}, {"method": "PBE", "program": "VASP 6.6.1", "values": {"formation energy": -1.468}}, {"method": "PBE", "program": "our DFT code", "values": {"formation energy": -1.478}, "vCPU_hours": 0.18, "longest_run": "Our DFT code, PBE single point with band energies (14 atoms, 18 k-points, bands at 44 k-points): 22 s on 4 vCPUs (AMD EPYC)"}, {"method": "PBEsol", "program": "our DFT code", "values": {"formation energy": -1.492}, "vCPU_hours": 0.12, "longest_run": "Our DFT code, PBEsol relaxation (14 atoms, 18 k-points, 12 steps): 36 s on 4 vCPUs (Intel Xeon)"}, {"method": "PBEsol", "program": "VASP 6.6.1", "values": {"formation energy": -1.483}}, {"method": "revPBE", "program": "our DFT code", "values": {"formation energy": -1.416}, "vCPU_hours": 0.27, "longest_run": "Our DFT code, revPBE relaxation (14 atoms, 18 k-points, 11 steps): 32 s on 4 vCPUs (AMD EPYC)"}, {"method": "RPBE", "program": "our DFT code", "values": {"formation energy": -1.433}, "vCPU_hours": 0.24, "longest_run": "Our DFT code, RPBE relaxation (14 atoms, 18 k-points, 11 steps): 32 s on 4 vCPUs (AMD EPYC)"}], "GGAs with dispersion forces": [{"method": "BEEF-vdW", "program": "VASP 6.6.1", "values": {"formation energy": -1.61}}, {"method": "optB86b-vdW", "program": "VASP 6.6.1", "values": {"formation energy": -1.646}}, {"method": "optB88-vdW", "program": "VASP 6.6.1", "values": {"formation energy": -1.68}}, {"method": "PBE+D3", "program": "our DFT code", "values": {"formation energy": -1.583}, "vCPU_hours": 0.2, "longest_run": "Our DFT code, PBE+D3 relaxation (14 atoms, 100 k-points, 2 steps): 24 s on 16 vCPUs (Intel Xeon)"}, {"method": "rev-vdW-DF2", "program": "VASP 6.6.1", "values": {"formation energy": -1.603}}, {"method": "revPBE+D3", "program": "our DFT code", "values": {"formation energy": -1.589}, "vCPU_hours": 0.14, "longest_run": "Our DFT code, revPBE+D3 relaxation (14 atoms, 18 k-points, 8 steps): 23 s on 4 vCPUs (AMD EPYC)"}, {"method": "rVV10", "program": "VASP 6.6.1", "values": {"formation energy": -1.638}}, {"method": "vdW-DF-cx", "program": "VASP 6.6.1", "values": {"formation energy": -1.602}}, {"method": "vdW-DF2", "program": "VASP 6.6.1", "values": {"formation energy": -1.684}}, {"method": "vdW-DF3-opt2", "program": "VASP 6.6.1", "values": {"formation energy": -1.625}}], "meta-GGAs": [{"method": "LAK", "program": "VASP 6.6.1", "values": {"formation energy": -1.721}, "notes_on_the_results": {"notes": ["Its relaxed structure has space group P-3m1, to within 0.1 Å."]}}, {"method": "MS2", "program": "VASP 6.6.1", "values": {"formation energy": -1.532}}, {"method": "revTPSS", "program": "VASP 6.6.1", "notes": ["In our tests this functional took one or more elements, which it isn't run on, to energies that seem too low by over 0.1 eV per atom. A compound could do the same."], "values": {"formation energy": -1.475}}, {"method": "r²SCAN", "program": "our DFT code", "values": {"formation energy": -1.649, "cohesive energy": 2.99}, "vCPU_hours": 0.21, "longest_run": "Our DFT code, r²SCAN relaxation (14 atoms, 18 k-points, 8 steps): 29 s on 4 vCPUs (AMD EPYC)"}, {"method": "r²SCAN", "program": "VASP 6.6.1", "values": {"formation energy": -1.642, "cohesive energy": 2.97}}, {"method": "r²SCAN", "program": "ABINIT 10.8.3", "values": {"formation energy": -1.644}, "notes_on_the_results": {"notes": ["Its relaxed structure has space group P-3m1, to within 0.1 Å."]}}, {"method": "r²SCAN+D3", "program": "our DFT code", "values": {"formation energy": -1.703}, "vCPU_hours": 0.27, "longest_run": "Our DFT code, r²SCAN+D3 relaxation (14 atoms, 18 k-points, 8 steps): 35 s on 4 vCPUs (Intel Xeon)"}, {"method": "r²SCAN+D4", "program": "our DFT code", "values": {"formation energy": -1.686}, "vCPU_hours": 0.21, "longest_run": "Our DFT code, r²SCAN+D4 relaxation (14 atoms, 18 k-points, 8 steps): 35 s on 4 vCPUs (Intel Xeon)"}, {"method": "r²SCAN+rVV10", "program": "our DFT code", "values": {"formation energy": -1.716, "cohesive energy": 3.13}, "vCPU_hours": 0.28, "longest_run": "Our DFT code, r²SCAN+rVV10 relaxation (14 atoms, 18 k-points, 9 steps): 53 s on 4 vCPUs (AMD EPYC)"}, {"method": "r²SCAN-L", "program": "VASP 6.6.1", "notes": ["In our tests this functional took one or more elements, which it isn't run on, to energies that seem too low by over 0.1 eV per atom. A compound could do the same."], "values": {"formation energy": -1.597}}, {"method": "SCAN", "program": "VASP 6.6.1", "values": {"formation energy": -1.641}}, {"method": "r²SCAN+rVV10, corrected for spin–orbit coupling", "program": "our DFT code", "structure_from": "r²SCAN+rVV10", "spin_orbit_shift_from": {"formation energy": "r²SCAN+rVV10+SOC in our DFT code"}, "values": {"formation energy": -1.711}, "vCPU_hours": 0.16, "longest_run": "Our DFT code, r²SCAN+rVV10+SOC single point with band energies (14 atoms, 18 k-points, with a search for the band edges over many further k-points): 19 s on 16 vCPUs (AMD EPYC)"}, {"method": "r²SCAN, corrected for spin–orbit coupling", "program": "our DFT code", "structure_from": "r²SCAN", "spin_orbit_shift_from": {"formation energy": "r²SCAN+SOC in our DFT code"}, "values": {"formation energy": -1.643}, "vCPU_hours": 0.098, "longest_run": "Our DFT code, r²SCAN+SOC single point with band energies (14 atoms, 18 k-points, bands at 9 k-points): 12 s on 16 vCPUs (AMD EPYC)"}], "hybrid functionals": [{"method": "HSE06", "program": "our DFT code", "values": {"formation energy": -1.507}, "vCPU_hours": 0.65, "longest_run": "Our DFT code, HSE06 relaxation (14 atoms, 18 k-points, 7 steps): 64 s on 16 vCPUs (Intel Xeon)"}, {"method": "HSE06", "program": "VASP 6.6.1", "values": {"formation energy": -1.497}}, {"method": "HSE06+D3", "program": "our DFT code", "values": {"formation energy": -1.635}, "vCPU_hours": 0.65, "longest_run": "Our DFT code, HSE06+D3 relaxation (14 atoms, 18 k-points, 6 steps): 65 s on 16 vCPUs (Intel Xeon)"}, {"method": "HSEsol", "program": "our DFT code", "values": {"formation energy": -1.525}, "vCPU_hours": 3.0, "longest_run": "Our DFT code, HSEsol relaxation (14 atoms, 18 k-points, 5 steps): 9.8 min on 16 vCPUs (Intel Xeon)"}, {"method": "PBE0", "program": "our DFT code", "values": {"formation energy": -1.517}, "vCPU_hours": 0.74, "longest_run": "Our DFT code, PBE0 relaxation (14 atoms, 18 k-points, 7 steps): 87 s on 16 vCPUs (AMD EPYC)"}, {"method": "r²SCAN0", "program": "our DFT code", "values": {"formation energy": -1.634}, "vCPU_hours": 0.87, "longest_run": "Our DFT code, r²SCAN0 relaxation (14 atoms, 18 k-points, 7 steps): 2.2 min on 16 vCPUs (AMD EPYC)"}, {"method": "r²SCANh", "program": "our DFT code", "values": {"formation energy": -1.643}, "vCPU_hours": 0.52, "longest_run": "Our DFT code, r²SCANh relaxation (14 atoms, 18 k-points, 7 steps): 60 s on 16 vCPUs (Intel Xeon)"}, {"method": "HSE06, corrected for spin–orbit coupling", "program": "our DFT code", "structure_from": "HSE06", "spin_orbit_shift_from": {"formation energy": "r²SCAN+SOC in our DFT code"}, "values": {"formation energy": -1.502}, "vCPU_hours": 0.38, "longest_run": "Our DFT code, HSE06+SOC single point with band energies (14 atoms, 9 k-points, bands at 1 k-point): 65 s on 16 vCPUs (AMD EPYC)"}]}, "without_a_value": [{"methods": ["B3LYP in our DFT code"], "why": "It ran, and gave no value of this that we count. Its report says: Elemental Sb couldn't be calculated in B3LYP, so there is no formation energy."}, {"methods": ["AM05 in VASP"], "why": "It ran, and gave no value of this that we count. Its report says: Elemental Cl couldn't be calculated in AM05, so there is no formation energy."}, {"methods": ["OFR2 in VASP"], "why": "Our set-up doesn't run it."}], "notes_on_the_results": {"notes_on_several_methods": [{"methods": ["LDA", "PBEsol", "BEEF-vdW", "optB86b-vdW", "optB88-vdW", "PBE+D3", "rev-vdW-DF2", "revPBE+D3", "rVV10", "vdW-DF-cx", "vdW-DF2", "vdW-DF3-opt2", "MS2", "r²SCAN in our DFT code", "r²SCAN in VASP 6.6.1", "r²SCAN+D3", "r²SCAN+D4", "r²SCAN+rVV10", "r²SCAN-L", "r²SCAN+rVV10, corrected for spin–orbit coupling", "r²SCAN, corrected for spin–orbit coupling", "HSE06", "HSE06+D3", "HSEsol", "PBE0", "r²SCAN0", "r²SCANh", "HSE06, corrected for spin–orbit coupling"], "note": "Its relaxed structure has space group P-3m1."}]}}